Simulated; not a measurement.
{"pair": "Ti–Sr", "atomic_numbers": [22, 38], "series": ["Short-range repulsion between Ti and another atom", "Short-range repulsion between Sr and another atom"], "about": "The energy of two neutral atoms as they're pushed together, over that of the separate atoms in the same method. It sets how an ion scatters and slows in plasma etching, sputtering and implantation. Each value is that of the lowest electronic state found with the nuclei at rest. A real collision can be too fast to stay in that state, and can eject electrons, and in a solid the neighbours change the last few eV.", "method": "All-electron calculations in PySCF, spin-unrestricted, with scalar relativity (spin-free X2C), Gaussian nuclei, density fitting and no spin–orbit coupling. The basis is Dyall's uncontracted all-electron triple-zeta one, to which we added even-tempered diffuse functions, and d and f functions in its gaps. It has no counterpoise correction. Of the functionals, r²SCAN is the main one, and only ωB97M-V has a term for dispersion.", "search": "At each distance r²SCAN searched the spins and the numbers of filled σ, π, δ and φ orbitals, in the like double-zeta basis, with real orbitals and the symmetry C2v. It moved one electron at a time, tried the neighbouring distances' configurations and orbitals, and tried opposite spins on the two atoms. The other methods ranked up to twelve of its configurations within 2 eV of its lowest, in that basis. Its own lowest few and each of theirs were then run in the triple-zeta basis, where each method gives its lowest. They all start from r²SCAN's orbitals, so they can miss a state that it puts higher or lacks, as where Hartree–Fock would part the two spins further, or slide into another of the same symmetry. No solution's stability was tested, so one may be a saddle point, and too high. For each free atom, up to eight within 2 eV were run in every method. A d-block atom was also run from every high-spin filling of its s and d orbitals, and of their hybrids. Under about 100 eV, Hartree–Fock then made a like search of its own for the pair, and gives the lower of its two results. MP2 and CCSD(T) weren't run on that search's states.", "correlated_methods": "CCSD(T) is unrestricted MP2 in the triple-zeta basis, plus the difference between CCSD(T) and MP2 in the double-zeta one, without its highest empty orbitals. For the pair it's the lowest over the configurations that are lowest in r²SCAN, ωB97M-V or MP2. A run with an amplitude over 0.6 has broken down, and isn't counted, for the pair or for an atom. CCSD(T) also needs the same Hartree–Fock determinant in both bases. So under 100 eV it isn't given where a jump in the difference between their MP2 correlation energies suggests otherwise, as at about 0.2% of points. MP2 and CCSD(T) correlate the outer 32 of the 60 electrons, and are given only at distances where a gap still lies between those and the rest. In MP2 tests of four heavy pairs that freeze shallow shells, that raised the repulsion by up to 4% at 20 to 110 eV, and by up to 16% at a few eV.", "formulas": "ZBL, Kr–C and Molière aren't calculations of this pair. They're the general screened Coulomb formulas that simulators of sputtering and implantation use, with the last two on Firsov's screening length, as in SDTrimSP's manual (Mutzke et al., report IPP 2019-02).", "numerical_checks": "A sample of 89 pairs was searched again, about twice as widely. Atoms with open d shells are the hardest to search, and there is one such atom in 39 of those pairs, and two in 14. Of the sample's 1845 distances, the second search was over 0.05 eV lower at 5 (at worst by 0.08 eV, for Mg–La at 2.2 Å, or 4% of its energy of 2.11 eV), and the first at 4 (at worst by 0.12 eV, for Br–Zr at 2 Å, or 7.1% of its energy of -1.67 eV). At 24 test geometries of 12 pairs, a much finer grid, exact integrals on the same density, and dropping fewer nearly dependent functions each moved r²SCAN's repulsion by at most 0.004 eV, and at most 0.7%.", "lab_check": "This sort of pair hasn't been checked against measurements, which we have only for pairs of noble gases. Pairs of noble gases missed our check against 26 curves of 14 pairs, which were fitted to the scattering of fast beams between 1954 and 1974, and mostly come from one review (Leonas, Sov. Phys. Usp. 15, 266 (1973)). At the middles of those curves, from 0.4 to 78 eV, r²SCAN's closest approach is off by a mean 5.4% (the mark was 5%, the signed mean is +3.7% and the worst 13%), CCSD(T)'s by 5.4% and the ZBL formula's by 9.7%. In its changes between pairs, of a mean 0.61 Å, r²SCAN is off by 21% (the mark was a third), with the right sign in 219 of the 222 over 0.1 Å.", "doubts": ["CCSD(T) puts the free Ti atom's configuration that is lowest in r²SCAN 0.9 eV over another. So the two methods' curves end in unlike atoms, and r²SCAN's last few eV are less sure, as are the formulas' errors against them.", "Some of these results are doubtful; see the notes after them."], "free_atoms_in_r²SCAN": {"Ti": {"spin": 4, "highest_filled_level_eV": -2.77, "spin_in_other_methods": {"PBE0": 2, "ωB97M-V": 2, "Hartree–Fock": 2, "MP2": 2, "CCSD(T)": 2}}, "Sr": {"spin": 0, "highest_filled_level_eV": -3.58}}, "energies_eV": [{"distance_Å": 0.25, "r²SCAN": 8859.0, "LDA": 8837.7, "PBE0": 8854.7, "ωB97M-V": 8860.0, "Hartree–Fock": 8871.1, "ZBL": 8920.4, "Kr–C": 8862.9, "Molière": 8835.8}, {"distance_Å": 0.3, "r²SCAN": 5834.2, "LDA": 5816.3, "PBE0": 5830.7, "ωB97M-V": 5835.8, "Hartree–Fock": 5844.8, "ZBL": 5799.2, "Kr–C": 5809.7, "Molière": 5986.7}, {"distance_Å": 0.35, "r²SCAN": 4039.1, "LDA": 4023.9, "PBE0": 4036.7, "ωB97M-V": 4040.7, "Hartree–Fock": 4051.0, "ZBL": 3934.1, "Kr–C": 3965.0, "Molière": 4245.6}, {"distance_Å": 0.4, "r²SCAN": 2768.7, "LDA": 2757.0, "PBE0": 2766.9, "ωB97M-V": 2770.3, "Hartree–Fock": 2776.3, "MP2": 2771.6, "CCSD(T)": 2772.9, "ZBL": 2759.1, "Kr–C": 2790.3, "Molière": 3109.7}, {"distance_Å": 0.45, "r²SCAN": 1962.4, "LDA": 1952.8, "PBE0": 1961.2, "ωB97M-V": 1964.1, "Hartree–Fock": 1969.2, "MP2": 1964.4, "CCSD(T)": 1965.6, "ZBL": 1987.6, "Kr–C": 2012.6, "Molière": 2331.6}, {"distance_Å": 0.5, "r²SCAN": 1439.6, "LDA": 1431.4, "PBE0": 1438.9, "ωB97M-V": 1441.4, "Hartree–Fock": 1446.5, "MP2": 1441.2, "CCSD(T)": 1442.6, "ZBL": 1463.6, "Kr–C": 1481.5, "Molière": 1778.6}, {"distance_Å": 0.6, "r²SCAN": 836.1, "LDA": 829.4, "PBE0": 836.1, "ωB97M-V": 838.1, "Hartree–Fock": 844.7, "MP2": 837.0, "CCSD(T)": 839.2, "ZBL": 835.7, "Kr–C": 843.3, "Molière": 1073.6}, {"distance_Å": 0.7, "r²SCAN": 511.6, "LDA": 505.6, "PBE0": 511.6, "ωB97M-V": 513.3, "Hartree–Fock": 520.5, "MP2": 511.4, "CCSD(T)": 514.2, "ZBL": 502.7, "Kr–C": 505.4, "Molière": 670.1}, {"distance_Å": 0.8, "r²SCAN": 319.1, "LDA": 314.0, "PBE0": 319.0, "ωB97M-V": 320.3, "Hartree–Fock": 327.5, "MP2": 318.7, "CCSD(T)": 321.3, "ZBL": 314.3, "Kr–C": 314.9, "Molière": 427.8}, {"distance_Å": 0.9, "r²SCAN": 199.9, "LDA": 195.5, "PBE0": 200.2, "ωB97M-V": 201.7, "Hartree–Fock": 209.0, "MP2": 199.7, "CCSD(T)": 202.3, "ZBL": 202.5, "Kr–C": 202.1, "Molière": 277.7}, {"distance_Å": 1.0, "r²SCAN": 129.1, "LDA": 125.7, "PBE0": 129.5, "ωB97M-V": 131.0, "Hartree–Fock": 136.9, "MP2": 129.6, "CCSD(T)": 131.5, "ZBL": 133.7, "Kr–C": 132.6, "Molière": 182.5}, {"distance_Å": 1.1, "r²SCAN": 84.75, "LDA": 81.61, "PBE0": 84.9, "ωB97M-V": 86.18, "Hartree–Fock": 91.78, "MP2": 84.89, "CCSD(T)": 86.77, "ZBL": 90.13, "Kr–C": 88.6, "Molière": 121.2}, {"distance_Å": 1.2, "r²SCAN": 55.84, "LDA": 53.06, "PBE0": 56.02, "ωB97M-V": 57.23, "Hartree–Fock": 62.6, "MP2": 55.87, "CCSD(T)": 57.8, "ZBL": 61.87, "Kr–C": 59.99, "Molière": 81.18}, {"distance_Å": 1.3, "r²SCAN": 37.16, "LDA": 34.66, "PBE0": 37.39, "ωB97M-V": 38.55, "Hartree–Fock": 43.73, "MP2": 37.08, "CCSD(T)": 39.05, "ZBL": 43.18, "Kr–C": 41.05, "Molière": 54.74}, {"distance_Å": 1.4, "r²SCAN": 24.77, "LDA": 22.5, "PBE0": 25.03, "ωB97M-V": 26.15, "Hartree–Fock": 31.06, "MP2": 24.76, "CCSD(T)": 26.53, "ZBL": 30.59, "Kr–C": 28.33, "Molière": 37.14}, {"distance_Å": 1.5, "r²SCAN": 16.45, "LDA": 14.39, "PBE0": 16.75, "ωB97M-V": 17.81, "Hartree–Fock": 22.15, "MP2": 16.83, "CCSD(T)": 18.17, "ZBL": 21.98, "Kr–C": 19.69, "Molière": 25.32}, {"distance_Å": 1.6, "r²SCAN": 10.87, "LDA": 9.023, "PBE0": 11.22, "ωB97M-V": 12.21, "Hartree–Fock": 15.98, "MP2": 11.49, "CCSD(T)": 12.53, "ZBL": 15.99, "Kr–C": 13.76, "Molière": 17.34}, {"distance_Å": 1.8, "r²SCAN": 4.78, "LDA": 3.299, "PBE0": 5.171, "ωB97M-V": 6.059, "Hartree–Fock": 8.845, "MP2": 5.313, "CCSD(T)": 6.273, "ZBL": 8.759, "Kr–C": 6.815, "Molière": 8.228}, {"distance_Å": 2.0, "r²SCAN": 1.907, "LDA": 0.82, "PBE0": 2.346, "ωB97M-V": 3.205, "Hartree–Fock": 5.488, "MP2": 2.562, "CCSD(T)": 3.373, "ZBL": 4.99, "Kr–C": 3.423, "Molière": 3.953}, {"distance_Å": 2.2, "r²SCAN": 0.607, "LDA": -0.3, "PBE0": 1.059, "ωB97M-V": 1.869, "Hartree–Fock": 3.649, "MP2": 2.435, "CCSD(T)": 2.176, "ZBL": 2.934, "Kr–C": 1.738, "Molière": 1.918}, {"distance_Å": 2.4, "r²SCAN": -0.026, "LDA": -0.791, "PBE0": 0.424, "ωB97M-V": 1.227, "Hartree–Fock": 2.439, "MP2": 1.756, "CCSD(T)": 1.52, "ZBL": 1.769, "Kr–C": 0.89, "Molière": 0.938}, {"distance_Å": 2.6, "r²SCAN": -0.308, "LDA": -0.97, "PBE0": 0.131, "ωB97M-V": 0.951, "Hartree–Fock": 1.679, "MP2": 0.917, "CCSD(T)": 0.986, "ZBL": 1.088, "Kr–C": 0.459, "Molière": 0.462}], "closest_approach": {"about": "The turning point of a head-on collision with that energy in the centre-of-mass frame, by interpolating each method's energies.", "values": [{"energy_eV": 1, "distance_Å": {"r²SCAN": 2.123, "LDA": 1.978, "PBE0": 2.214, "ωB97M-V": 2.55, "MP2": 2.578, "CCSD(T)": 2.594, "ZBL": 2.635, "Kr–C": 2.365, "Molière": 2.382}, "formulas'_errors_in_%_of_r²SCAN's_distance": {"ZBL": 24.2, "Kr–C": 11.4, "Molière": 12.2}, "of_the_methods_but_Hartree–Fock": {"spread_in_%_of_r²SCAN's_distance": 29.0, "against_ZBL": "all stop the atoms closer together"}}, {"energy_eV": 3, "distance_Å": {"r²SCAN": 1.905, "LDA": 1.817, "PBE0": 1.938, "ωB97M-V": 2.023, "Hartree–Fock": 2.296, "MP2": 1.929, "CCSD(T)": 2.048, "ZBL": 2.191, "Kr–C": 2.039, "Molière": 2.076}, "formulas'_errors_in_%_of_r²SCAN's_distance": {"ZBL": 15.1, "Kr–C": 7.0, "Molière": 9.0}, "of_the_methods_but_Hartree–Fock": {"spread_in_%_of_r²SCAN's_distance": 12.1, "against_ZBL": "all stop the atoms closer together"}}, {"energy_eV": 10, "distance_Å": {"r²SCAN": 1.62, "LDA": 1.578, "PBE0": 1.629, "ωB97M-V": 1.655, "Hartree–Fock": 1.755, "MP2": 1.636, "CCSD(T)": 1.663, "ZBL": 1.755, "Kr–C": 1.69, "Molière": 1.747}, "formulas'_errors_in_%_of_r²SCAN's_distance": {"ZBL": 8.3, "Kr–C": 4.3, "Molière": 7.8}, "of_the_methods_but_Hartree–Fock": {"spread_in_%_of_r²SCAN's_distance": 5.2, "against_ZBL": "all stop the atoms closer together"}}, {"energy_eV": 30, "distance_Å": {"r²SCAN": 1.353, "LDA": 1.334, "PBE0": 1.355, "ωB97M-V": 1.364, "Hartree–Fock": 1.41, "MP2": 1.352, "CCSD(T)": 1.368, "ZBL": 1.406, "Kr–C": 1.384, "Molière": 1.456}, "formulas'_errors_in_%_of_r²SCAN's_distance": {"ZBL": 3.9, "Kr–C": 2.3, "Molière": 7.6}, "of_the_methods_but_Hartree–Fock": {"spread_in_%_of_r²SCAN's_distance": 2.5, "against_ZBL": "all stop the atoms closer together"}}, {"energy_eV": 100, "distance_Å": {"r²SCAN": 1.06, "LDA": 1.053, "PBE0": 1.061, "ωB97M-V": 1.064, "Hartree–Fock": 1.078, "MP2": 1.061, "CCSD(T)": 1.066, "ZBL": 1.073, "Kr–C": 1.07, "Molière": 1.148}, "formulas'_errors_in_%_of_r²SCAN's_distance": {"ZBL": 1.2, "Kr–C": 0.9, "Molière": 8.2}, "of_the_methods_but_Hartree–Fock": {"spread_in_%_of_r²SCAN's_distance": 1.2, "against_ZBL": "all stop the atoms closer together"}}, {"energy_eV": 300, "distance_Å": {"r²SCAN": 0.813, "LDA": 0.81, "PBE0": 0.813, "ωB97M-V": 0.814, "Hartree–Fock": 0.819, "MP2": 0.813, "CCSD(T)": 0.815, "ZBL": 0.81, "Kr–C": 0.811, "Molière": 0.882}, "formulas'_errors_in_%_of_r²SCAN's_distance": {"ZBL": -0.3, "Kr–C": -0.3, "Molière": 8.5}, "of_the_methods_but_Hartree–Fock": {"spread_in_%_of_r²SCAN's_distance": 0.6, "against_ZBL": "they disagree on the sign"}}, {"energy_eV": 1000, "distance_Å": {"r²SCAN": 0.566, "LDA": 0.564, "PBE0": 0.566, "ωB97M-V": 0.566, "Hartree–Fock": 0.567, "MP2": 0.566, "CCSD(T)": 0.566, "ZBL": 0.567, "Kr–C": 0.569, "Molière": 0.615}, "formulas'_errors_in_%_of_r²SCAN's_distance": {"ZBL": 0.2, "Kr–C": 0.5, "Molière": 8.7}, "of_the_methods_but_Hartree–Fock": {"spread_in_%_of_r²SCAN's_distance": 0.3, "against_ZBL": "all stop the atoms closer together"}}, {"energy_eV": 3000, "distance_Å": {"r²SCAN": 0.3891, "LDA": 0.3885, "PBE0": 0.389, "ωB97M-V": 0.3891, "Hartree–Fock": 0.3894, "ZBL": 0.3878, "Kr–C": 0.3894, "Molière": 0.406}, "formulas'_errors_in_%_of_r²SCAN's_distance": {"ZBL": -0.3, "Kr–C": 0.1, "Molière": 4.4}, "of_the_methods_but_Hartree–Fock": {"spread_in_%_of_r²SCAN's_distance": 0.2, "against_ZBL": "all stop the atoms farther apart"}}]}, "momentum_transfer_cross_section": {"about": "The classical scattering integral of 1 − cos θ over the impact area, at that energy in the centre-of-mass frame, by our own quadrature. A calculated curve counts only where it's positive, so the pair's attraction is left out. The nuclear stopping is the energy that the moving atom loses to one at rest, integrated over the impact area, and so is that area times half its loss in a head-on collision. It's for the elements' mean masses, and leaves out electronic stopping.", "values": [{"energy_eV": 100, "area_Å²": {"r²SCAN": 4.13, "LDA": 4.06, "PBE0": 4.12, "ZBL": 4.27, "Kr–C": 4.23, "Molière": 4.8}, "formulas'_errors_in_%_of_r²SCAN's_area": {"ZBL": 3.4, "Kr–C": 2.4, "Molière": 16.2}, "nuclear_stopping": {"Ti on Sr": {"energy_in_the_laboratory_eV": 155, "eV_Å²": {"r²SCAN": 292.0, "ZBL": 302.0}}, "Sr on Ti": {"energy_in_the_laboratory_eV": 283, "eV_Å²": {"r²SCAN": 534.0, "ZBL": 552.0}}}}, {"energy_eV": 300, "area_Å²": {"r²SCAN": 2.5, "LDA": 2.48, "PBE0": 2.5, "ZBL": 2.51, "Kr–C": 2.51, "Molière": 2.94}, "formulas'_errors_in_%_of_r²SCAN's_area": {"ZBL": 0.2, "Kr–C": 0.3, "Molière": 17.8}, "nuclear_stopping": {"Ti on Sr": {"energy_in_the_laboratory_eV": 464, "eV_Å²": {"r²SCAN": 530.0, "ZBL": 531.0}}, "Sr on Ti": {"energy_in_the_laboratory_eV": 849, "eV_Å²": {"r²SCAN": 970.0, "ZBL": 973.0}}}}, {"energy_eV": 1000, "area_Å²": {"r²SCAN": 1.29, "LDA": 1.28, "PBE0": 1.29, "ZBL": 1.28, "Kr–C": 1.29, "Molière": 1.52}, "formulas'_errors_in_%_of_r²SCAN's_area": {"ZBL": -0.9, "Kr–C": -0.3, "Molière": 18.0}, "nuclear_stopping": {"Ti on Sr": {"energy_in_the_laboratory_eV": 1546, "eV_Å²": {"r²SCAN": 913.0, "ZBL": 905.0}}, "Sr on Ti": {"energy_in_the_laboratory_eV": 2830, "eV_Å²": {"r²SCAN": 1670.0, "ZBL": 1660.0}}}}, {"energy_eV": 3000, "area_Å²": {"r²SCAN": 0.627, "LDA": 0.625, "PBE0": 0.626, "ZBL": 0.629, "Kr–C": 0.634, "Molière": 0.719}, "formulas'_errors_in_%_of_r²SCAN's_area": {"ZBL": 0.4, "Kr–C": 1.2, "Molière": 14.7}, "nuclear_stopping": {"Ti on Sr": {"energy_in_the_laboratory_eV": 4639, "eV_Å²": {"r²SCAN": 1330.0, "ZBL": 1330.0}}, "Sr on Ti": {"energy_in_the_laboratory_eV": 8491, "eV_Å²": {"r²SCAN": 2430.0, "ZBL": 2440.0}}}}]}, "electronic_states": {"about": "In r²SCAN. The screening is the energy as a share of the bare nuclei's repulsion. The spin is the excess of electrons with one spin over those with the other, or 2S. Where S² is well over S(S + 1), the determinant mixes several spin states, and its spin needn't be the true ground state's. Other methods' spins are given where their lowest configuration's differs. A dipole is positive if the second atom's end is. The next configuration's energy is over the lowest's, and is given only where one that was run lies within 1 eV. It has to differ in its numbers of σ, π, δ or φ electrons, or of doubly filled orbitals.", "values": [{"distance_Å": 0.25, "screening": 0.184, "electrons": "24 σ, 24 π, 12 δ", "spin": 0, "S²": 0.05, "highest_filled_level_eV": -2.41, "dipole_D": 0.6, "spin_in_other_methods": {"Hartree–Fock": 2}, "next_configuration_eV": 0.15, "starts_tried": 22}, {"distance_Å": 0.3, "screening": 0.145, "electrons": "25 σ, 25 π, 10 δ", "spin": 4, "S²": 6.0, "highest_filled_level_eV": -3.9, "dipole_D": 1.78, "spin_in_other_methods": {"LDA": 2}, "next_configuration_eV": 0.43, "starts_tried": 24}, {"distance_Å": 0.35, "screening": 0.117, "electrons": "27 σ, 25 π, 8 δ", "spin": 2, "S²": 2.01, "highest_filled_level_eV": -3.51, "dipole_D": 0.24, "next_configuration_eV": 0.06, "starts_tried": 22}, {"distance_Å": 0.4, "screening": 0.092, "electrons": "26 σ, 26 π, 8 δ", "spin": 2, "S²": 2.05, "highest_filled_level_eV": -3.32, "dipole_D": 2.6, "next_configuration_eV": 0.14, "starts_tried": 20}, {"distance_Å": 0.45, "screening": 0.0734, "electrons": "26 σ, 26 π, 8 δ", "spin": 2, "S²": 2.05, "highest_filled_level_eV": -3.37, "dipole_D": 2.41, "next_configuration_eV": 0.34, "starts_tried": 15}, {"distance_Å": 0.5, "screening": 0.0598, "electrons": "26 σ, 26 π, 8 δ", "spin": 2, "S²": 2.05, "highest_filled_level_eV": -3.53, "dipole_D": 2.22, "next_configuration_eV": 0.74, "starts_tried": 14}, {"distance_Å": 0.6, "screening": 0.0417, "electrons": "26 σ, 26 π, 8 δ", "spin": 2, "S²": 2.02, "highest_filled_level_eV": -4.11, "dipole_D": 2.54, "next_configuration_eV": 0.48, "starts_tried": 15}, {"distance_Å": 0.7, "screening": 0.0298, "electrons": "24 σ, 28 π, 8 δ", "spin": 0, "S²": 0.0, "highest_filled_level_eV": -4.19, "dipole_D": 1.98, "spin_in_other_methods": {"Hartree–Fock": 2}, "next_configuration_eV": 0.37, "starts_tried": 9}, {"distance_Å": 0.8, "screening": 0.0212, "electrons": "24 σ, 28 π, 8 δ", "spin": 0, "S²": 0.0, "highest_filled_level_eV": -4.4, "dipole_D": 1.59, "spin_in_other_methods": {"Hartree–Fock": 2}, "next_configuration_eV": 0.05, "starts_tried": 12}, {"distance_Å": 0.9, "screening": 0.0149, "electrons": "26 σ, 26 π, 8 δ", "spin": 2, "S²": 2.01, "highest_filled_level_eV": -4.68, "dipole_D": 0.76, "next_configuration_eV": 0.75, "starts_tried": 21}, {"distance_Å": 1.0, "screening": 0.0107, "electrons": "27 σ, 26 π, 7 δ", "spin": 4, "S²": 6.01, "highest_filled_level_eV": -4.4, "dipole_D": 0.31, "next_configuration_eV": 0.78, "starts_tried": 22}, {"distance_Å": 1.1, "screening": 0.00774, "electrons": "28 σ, 26 π, 6 δ", "spin": 4, "S²": 6.01, "highest_filled_level_eV": -4.2, "dipole_D": -0.05, "next_configuration_eV": 0.9, "starts_tried": 21}, {"distance_Å": 1.2, "screening": 0.00557, "electrons": "28 σ, 26 π, 6 δ", "spin": 4, "S²": 6.01, "highest_filled_level_eV": -3.85, "dipole_D": 0.08, "next_configuration_eV": 1.0, "starts_tried": 25}, {"distance_Å": 1.3, "screening": 0.00401, "electrons": "28 σ, 26 π, 6 δ", "spin": 4, "S²": 6.01, "highest_filled_level_eV": -3.14, "dipole_D": 0.26, "next_configuration_eV": 0.92, "starts_tried": 23}, {"distance_Å": 1.4, "screening": 0.00288, "electrons": "28 σ, 26 π, 6 δ", "spin": 4, "S²": 6.01, "highest_filled_level_eV": -2.69, "dipole_D": 0.51, "next_configuration_eV": 0.73, "starts_tried": 23}, {"distance_Å": 1.5, "screening": 0.00205, "electrons": "28 σ, 26 π, 6 δ", "spin": 4, "S²": 6.02, "highest_filled_level_eV": -2.4, "dipole_D": 0.85, "next_configuration_eV": 0.58, "starts_tried": 17}, {"distance_Å": 1.6, "screening": 0.00145, "electrons": "28 σ, 26 π, 6 δ", "spin": 4, "S²": 6.03, "highest_filled_level_eV": -2.26, "dipole_D": 1.27, "next_configuration_eV": 0.48, "starts_tried": 17}, {"distance_Å": 1.8, "screening": 0.000715, "electrons": "29 σ, 26 π, 5 δ", "spin": 4, "S²": 6.03, "highest_filled_level_eV": -2.8, "dipole_D": 2.91, "spin_in_other_methods": {"ωB97M-V": 0, "MP2": 0, "CCSD(T)": 0}, "next_configuration_eV": 0.03, "starts_tried": 22}, {"distance_Å": 2.0, "screening": 0.000317, "electrons": "29 σ, 26 π, 5 δ", "spin": 4, "S²": 6.08, "highest_filled_level_eV": -3.05, "dipole_D": 2.74, "spin_in_other_methods": {"MP2": 0, "CCSD(T)": 0}, "next_configuration_eV": 0.42, "starts_tried": 20}, {"distance_Å": 2.2, "screening": 0.000111, "electrons": "29 σ, 26 π, 5 δ", "spin": 4, "S²": 6.21, "highest_filled_level_eV": -3.16, "dipole_D": 2.11, "next_configuration_eV": 0.53, "starts_tried": 18}, {"distance_Å": 2.4, "screening": -5.2e-06, "electrons": "29 σ, 26 π, 5 δ", "spin": 4, "S²": 6.34, "highest_filled_level_eV": -3.08, "dipole_D": 1.01, "spin_in_other_methods": {"MP2": 2}, "next_configuration_eV": 0.39, "starts_tried": 23}, {"distance_Å": 2.6, "screening": -6.64e-05, "electrons": "29 σ, 26 π, 5 δ", "spin": 4, "S²": 6.43, "highest_filled_level_eV": -2.93, "dipole_D": 0.24, "spin_in_other_methods": {"Hartree–Fock": 2}, "next_configuration_eV": 0.32, "starts_tried": 29}]}, "convergence_with_the_basis": [{"distance_Å": 0.4, "r²SCAN_eV": {"double_zeta": 2792.1, "triple_zeta": 2768.7, "quadruple_zeta": 2767.4}, "triple_over_quadruple_in_%": 0.0}, {"distance_Å": 0.8, "r²SCAN_eV": {"double_zeta": 322.5, "triple_zeta": 319.1, "quadruple_zeta": 318.1}, "triple_over_quadruple_in_%": 0.3}, {"distance_Å": 1.4, "r²SCAN_eV": {"double_zeta": 25.06, "triple_zeta": 24.77, "quadruple_zeta": 24.69}, "triple_over_quadruple_in_%": 0.3}, {"distance_Å": 2.0, "r²SCAN_eV": {"double_zeta": 1.897, "triple_zeta": 1.907, "quadruple_zeta": 1.893}, "triple_over_quadruple_in_%": 0.8}], "against_VASP": {"about": "How close VASP's PAW files can come. These are other runs than those above: r²SCAN without spin and with Fermi smearing of 0.3 eV, for the pair and its atoms, so that both codes treat spin and occupations alike. The values are free energies. VASP had its PBE-made files, a cubic box of 11 Å and the stated cutoff. Its error is against PySCF with all electrons, and includes those of its frozen cores, its overlapping spheres, its cutoff and its box, and that of PySCF's basis. The box's reached 3.5% in tests with Cs, at 3 eV. VASP's error is given as a percentage only where the all-electron repulsion is over 3 eV. A null is a run that didn't converge or finish, as VASP's may not where its spheres overlap far.", "values": [{"distance_Å": 0.9, "all_electrons_eV": 199.0, "VASP_eV": {"Ti and Sr_sv at 400 eV": 143.8, "Ti_pv and Sr_sv at 400 eV": 205.7, "Ti_sv_GW and Sr_sv_GW at 900 eV": 212.7}, "error_in_%": {"Ti and Sr_sv at 400 eV": -27.8, "Ti_pv and Sr_sv at 400 eV": 3.3, "Ti_sv_GW and Sr_sv_GW at 900 eV": 6.9}}, {"distance_Å": 1.0, "all_electrons_eV": 128.7, "VASP_eV": {"Ti and Sr_sv at 400 eV": 101.8, "Ti_pv and Sr_sv at 400 eV": 140.4, "Ti_sv_GW and Sr_sv_GW at 900 eV": 142.2}, "error_in_%": {"Ti and Sr_sv at 400 eV": -20.9, "Ti_pv and Sr_sv at 400 eV": 9.1, "Ti_sv_GW and Sr_sv_GW at 900 eV": 10.5}}, {"distance_Å": 1.1, "all_electrons_eV": 84.41, "VASP_eV": {"Ti and Sr_sv at 400 eV": 74.0, "Ti_pv and Sr_sv at 400 eV": 99.25, "Ti_sv_GW and Sr_sv_GW at 900 eV": 94.52}, "error_in_%": {"Ti and Sr_sv at 400 eV": -12.3, "Ti_pv and Sr_sv at 400 eV": 17.6, "Ti_sv_GW and Sr_sv_GW at 900 eV": 12.0}}, {"distance_Å": 1.2, "all_electrons_eV": 55.62, "VASP_eV": {"Ti and Sr_sv at 400 eV": 55.5, "Ti_pv and Sr_sv at 400 eV": 69.53, "Ti_sv_GW and Sr_sv_GW at 900 eV": 62.16}, "error_in_%": {"Ti and Sr_sv at 400 eV": -0.2, "Ti_pv and Sr_sv at 400 eV": 25.0, "Ti_sv_GW and Sr_sv_GW at 900 eV": 11.8}}, {"distance_Å": 1.3, "all_electrons_eV": 36.85, "VASP_eV": {"Ti and Sr_sv at 400 eV": 41.36, "Ti_pv and Sr_sv at 400 eV": 46.95, "Ti_sv_GW and Sr_sv_GW at 900 eV": 40.18}, "error_in_%": {"Ti and Sr_sv at 400 eV": 12.2, "Ti_pv and Sr_sv at 400 eV": 27.4, "Ti_sv_GW and Sr_sv_GW at 900 eV": 9.0}}, {"distance_Å": 1.4, "all_electrons_eV": 24.35, "VASP_eV": {"Ti and Sr_sv at 400 eV": 29.51, "Ti_pv and Sr_sv at 400 eV": 30.54, "Ti_sv_GW and Sr_sv_GW at 900 eV": 25.57}, "error_in_%": {"Ti and Sr_sv at 400 eV": 21.2, "Ti_pv and Sr_sv at 400 eV": 25.4, "Ti_sv_GW and Sr_sv_GW at 900 eV": 5.0}}, {"distance_Å": 1.5, "all_electrons_eV": 15.93, "VASP_eV": {"Ti and Sr_sv at 400 eV": 20.05, "Ti_pv and Sr_sv at 400 eV": 19.31, "Ti_sv_GW and Sr_sv_GW at 900 eV": 16.19}, "error_in_%": {"Ti and Sr_sv at 400 eV": 25.8, "Ti_pv and Sr_sv at 400 eV": 21.2, "Ti_sv_GW and Sr_sv_GW at 900 eV": 1.6}}, {"distance_Å": 1.6, "all_electrons_eV": 10.25, "VASP_eV": {"Ti and Sr_sv at 400 eV": 13.05, "Ti_pv and Sr_sv at 400 eV": 12.0, "Ti_sv_GW and Sr_sv_GW at 900 eV": 10.24}, "error_in_%": {"Ti and Sr_sv at 400 eV": 27.2, "Ti_pv and Sr_sv at 400 eV": 17.0, "Ti_sv_GW and Sr_sv_GW at 900 eV": -0.1}}, {"distance_Å": 1.8, "all_electrons_eV": 3.928, "VASP_eV": {"Ti and Sr_sv at 400 eV": 4.931, "Ti_pv and Sr_sv at 400 eV": 4.481, "Ti_sv_GW and Sr_sv_GW at 900 eV": 3.935}, "error_in_%": {"Ti and Sr_sv at 400 eV": 25.5, "Ti_pv and Sr_sv at 400 eV": 14.1, "Ti_sv_GW and Sr_sv_GW at 900 eV": 0.2}}, {"distance_Å": 2.0, "all_electrons_eV": 1.262, "VASP_eV": {"Ti and Sr_sv at 400 eV": 1.55, "Ti_pv and Sr_sv at 400 eV": 1.502, "Ti_sv_GW and Sr_sv_GW at 900 eV": 1.282}}, {"distance_Å": 2.2, "all_electrons_eV": 0.182, "VASP_eV": {"Ti and Sr_sv at 400 eV": 0.23, "Ti_pv and Sr_sv at 400 eV": 0.281, "Ti_sv_GW and Sr_sv_GW at 900 eV": 0.188}}]}, "notes_on_the_results": {"doubts": ["At 2.2, 2.4 Å a coupled-cluster amplitude is over 0.25, so one determinant describes the pair poorly, and MP2 and CCSD(T) are less sure there."]}, "run_times": ["a free atom's levels in PySCF, in r²SCAN and then Hartree–Fock, to choose its frozen core, 2 runs (1 atoms): 3 to 5 s each on 16 vCPUs (AMD EPYC).", "all-electron runs of a free atom in PySCF: a search of its configurations in r²SCAN, and then LDA, PBE0, ωB97M-V, Hartree–Fock, MP2 and CCSD(T), 2 runs (1 atoms): 43 to 135 s each on 16 vCPUs (AMD EPYC).", "all-electron runs of the pair at each distance in PySCF: a search of its configurations in r²SCAN, and then LDA, PBE0, ωB97M-V, Hartree–Fock, MP2 and CCSD(T) (2 atoms): 8,122 s on 32 vCPUs (AMD EPYC).", "a search of the pair's configurations, in all-electron Hartree–Fock in PySCF (2 atoms): 3,082 s on 16 vCPUs (AMD EPYC).", "all-electron runs of a free atom in PySCF, from each high-spin filling of its s and d orbitals: r²SCAN, LDA, PBE0, ωB97M-V, Hartree–Fock, MP2 and CCSD(T) (1 atoms): 83 s on 16 vCPUs (Intel Xeon).", "all-electron r²SCAN single points without spin in PySCF, of the pair and its atoms (2 atoms): 180 s on 16 vCPUs (Intel Xeon)."]}